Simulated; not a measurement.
{"formula": "NaBiP4O12", "space_group": "P2_1/c", "property": "refractive index and optical absorption", "method": {"name": "r²SCAN with spin–orbit coupling, by independent particles, with the shift that would give HSE06's gap without the coupling, and without excitons, local fields or phonons", "program": "dft", "known_error": "In our tests it missed 15 measured gaps of compounds of Tl, Pb or Bi by 0.4 eV on average, mostly too low, and eight refractive indices were 4% too high."}, "notes": ["Each transition is smeared by 0.1 eV, which limits how well an onset is placed.", "The remaining notes are on the crystal's structure and ground state.", "With spin–orbit coupling a gap in r²SCAN is usually too narrow, so it needn't be nearer the real one than the gap without."], "caution": "The crystal's structure or ground state is in some doubt; see the notes after the results.", "structure": {"cell": {"a": 7.198, "b": 13.114, "c": 12.194, "beta": 125.76}, "sites": [["Na", "4e", 0.0656, 0.2209, 0.0637], ["Bi", "4e", 0.4634, 0.2171, 0.976], ["P", "4e", 0.0073, 0.6014, 0.2595], ["P", "4e", 0.1156, 0.6142, 0.7363], ["P", "4e", 0.3418, 0.6299, 0.1961], ["P", "4e", 0.4253, 0.0883, 0.6978], ["O", "4e", 0.0741, 0.5127, 0.7895], ["O", "4e", 0.0905, 0.1452, 0.8989], ["O", "4e", 0.0978, 0.6267, 0.171], ["O", "4e", 0.192, 0.6066, 0.4081], ["O", "4e", 0.2001, 0.1655, 0.2898], ["O", "4e", 0.2122, 0.689, 0.8486], ["O", "4e", 0.302, 0.5797, 0.7122], ["O", "4e", 0.3186, 0.7134, 0.1055], ["O", "4e", 0.336, 0.1601, 0.5825], ["O", "4e", 0.3483, 0.524, 0.1334], ["O", "4e", 0.3577, 0.1057, 0.791], ["O", "4e", 0.4712, 0.1337, 0.1565]], "relaxed_in": "r²SCAN", "starting_structure": "a calculated one from the Materials Project"}, "values": {"refractive_index_at_long_wavelengths": 1.7, "electronic_permittivity": 2.89, "refractive_index_at_589_nm": 1.72, "refractive_index_at_589_nm_by_polarisation": {"along b": 1.7, "at 4° from a": 1.72, "nearly perpendicular to the ab plane": 1.75}, "birefringence_at_long_wavelengths": 0.049, "birefringence_at_589_nm": 0.053, "abbe_number": 43, "onset_of_direct_absorption_at_1_per_μm_eV": 5.4, "onset_above_band_gap_eV": 0.03, "onset_of_direct_absorption_at_10_per_μm_eV": 5.43, "direct_absorption_at_589_nm_per_μm": 0, "efficiency_of_an_ideal_solar_cell_0.5_μm_thick_by_direct_absorption_percent": 0.0}, "ground_state": {"method": "r²SCAN", "program": "dft", "energy_above_hull_meV_per_atom": 0, "magnetic_order": "none"}, "notes_on_the_results": {"notes": ["Every transition is moved up by 0.91 eV, which without the coupling would make the least direct gap 6.30 eV, as in HSE06. The coupling narrows r²SCAN's least direct gap by 0.90 eV, to 4.50 eV, which the shift makes 5.40 eV. It narrows r²SCAN's band gap by 0.90 eV, and the same change turns the 6.27 eV in HSE06 into 5.38 eV.", "All polarisations reach 1 per μm together, at 5.40 eV.", "Up to 12 eV, the mean ε₂, smoothed by 0.1 eV, has peaks of 2.2 at 5.7 eV and 2.3 at 8.3 eV.", "Without the coupling, by the same functional and shift, absorption would reach 1 per μm at 6.37 eV, which is 0.10 eV above its band gap of 6.27 eV; the spread between polarisations would be 0.19 eV; the index at 589 nm would be 1.70; the Abbe number would be 52.5; a film's efficiency would be 0.0%.", "The remaining notes are on the crystal's structure and ground state.", "The ground state's band edges weren't searched for again with spin–orbit coupling, so its gap with that may be too wide.", "Without spin–orbit coupling, a wide gap in r²SCAN of an oxide of Bi is typically within about 10% of the measured edge of absorption."]}, "run_times": {"this_property": ["r²SCAN single point (72 atoms, 12 k-points): 21 s on 16 vCPUs (AMD EPYC).", "HSE06 single point with band energies (72 atoms, 6 k-points, bands at 6 k-points): 51 s on 32 vCPUs (AMD EPYC).", "r²SCAN+SOC single point with band energies (72 atoms, 12 k-points, with a search for the band edges over many further k-points): 67 s on 16 vCPUs (AMD EPYC).", "r²SCAN+SOC single point with independent-particle optics (72 atoms, 12 k-points, 96-point k-mesh for the optics, 872 bands): 18 min on 16 vCPUs (AMD EPYC).", "r²SCAN single point with independent-particle optics, 2 runs (72 atoms, 436 bands): 98 s (24 k-points, k·p interpolation between the k-points) and 2.0 min (12 k-points, 96-point k-mesh for the optics) on 16 vCPUs (AMD EPYC).", "Together these used 6.7 vCPU-hours."]}}